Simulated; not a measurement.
{"material": "rutile TiO₂ with 2 Al for Ti and 1 O vacancy in 16 formula units, in the lowest arrangement found, as a (110) film strained 50% of the way to the lattice of SnO₂", "wanted": "its permittivity, soft modes and gap, as a capacitor's dielectric", "series": ["rutile TiO₂ with 2 Al for Ti and 1 O vacancy in 16 formula units, in the lowest arrangement found, as a (110) film strained 50% of the way to the lattice of an electrode: the electrode changes", "rutile TiO₂ with 2 Al for Ti and 1 O vacancy in 16 formula units, in the lowest arrangement found, as a (hkl) film strained 50% of the way to the lattice of SnO₂: the film's plane changes", "rutile TiO₂ with 2 Al for Ti and 1 O vacancy in 16 formula units, in the lowest arrangement found, as a (110) film strained towards the lattice of SnO₂: the share of the misfit changes", "rutile TiO₂ with n times 2 Al for Ti and 1 O vacancy, in the lowest arrangement found, as a (110) film strained 50% of the way to the lattice of SnO₂: the share changes"], "method": "Plane-wave PAW DFT in VASP 6.6.1 (a patched build, r10), at 0 K and without spin, in a neutral periodic cell, Ti₁₄Al₂O₃₁. It has a cutoff of 600 eV, mostly the GW potentials, a correction for Pulay stress, and 8 k-points, moved a quarter of a step off Γ. The learned potential PET-MAD relaxed all 44 distinct arrangements of the added and missing atoms, and the film keeps the stress-free cell's. It then searched for distortions from 33 shaken starts, and PBEsol relaxed its lowest minimum. The arrangements had two searches, of which the second and longer favoured symmetric ones, and replaced the first only if PBEsol put it 3 meV per formula unit lower. Each functional relaxed the atoms and the lattice itself, and went on downhill wherever a vibration at Γ was unstable, alone or with a strain, whose stiffness was taken from the learned potential. So only distortions with this cell's period were tried. The film is a bulk cell with no surfaces, which can stretch and shear out of its plane. Its strain is counted from the stress-free cell's lattice in the same functional, with the shear that its dopants' order gives it, and is positive in tension. The electrode gives only its lattice, which is relaxed in that functional without spin. The misfit is between the two crystals' lattices, each averaged to its ideal phase's symmetry. Force constants are by central differences: along all 138 directions in PBEsol, and along the soft and polar ones (21 in r²SCAN+rVV10 and 20 in the LDA) in the others, with PBEsol's between the rest. Optical permittivities and Born charges are by perturbation theory, which VASP doesn't have for meta-GGAs. So each permittivity that is labelled r²SCAN+rVV10 has that functional's structure and forces, but PBEsol's optical part and Born charges on that structure. For fields of 1 MV/cm, the atoms are relaxed at fixed strain under the field's forces on their zero-field Born charges, with the symmetry that the field leaves. Gaps are on a finer mesh through Γ. A hybrid's is for the r²SCAN+rVV10 structure, as PBEsol's gap there plus the hybrid's change from it on a coarse mesh. The dielectric-dependent hybrid is PBE0 with its share of exact exchange set to 1 over PBEsol's mean optical permittivity there.", "definitions": "Permittivities are relative and at fixed strain, for one domain with classical ions at 0 K, and have no part from moving walls, hopping defects or carriers. a, b and c are the conventional axes of the ideal rutile structure, as this cell deforms them. Where it shears them, values along a, b and c are along the three perpendicular directions that lie nearest to them. A mean is a third of the trace. A numerical range is for every force constant being 0.1 eV/Å² stiffer or softer, and a permittivity is given as over a value where a direction that carries a dipole is too flat to resolve. The permittivity between two fields is the change in electric displacement over the change in field, each applied to the relaxed cell. An axis's soft mode is the lowest transverse vibration that gives at least a tenth of the ions' permittivity along it, or else the one that gives most. Where several give about a tenth, a slight change in the forces can change which that is. Even with no strain, a film's plane can split equal vibrations, and so their share. A negative frequency is an imaginary one. A polar distortion is one that allows a polarisation which the ions on their ideal sites wouldn't, and may be only a dopant's off-centring. Shifts are from the nearest ideal sites, less the anions' mean shift. Their polarisation has no part from the electrons, and includes that of the atoms that move around a dopant or vacancy, which isn't ferroelectricity. Space groups hold within 0.012 Å, and coordinations are Hoppe's effective ones. A cell's framework is the bonds of the cations on Ti's sites, up to 1.3 times each one's mean length. The cell counts as its phase while it keeps most of the ideal framework's bonds, gains few others, and keeps roughly its shape, so it may be tilted, distorted, or rebuilt around a dopant.", "known_errors": ["Against measurements, where the first method is judged by marks that were set beforehand. In these checks alone, a cell with any polar distortion counts as having a 1/ε of 0, since none of the measured crystals is ferroelectric.", "1/ε of rutile, anatase, SnO₂ and GeO₂ at room temperature, in r²SCAN+rVV10, PBEsol and the LDA: 7 values are off by a mean 27%, 31% and 21%, or with signs −23%, −31% and −19% (mark 20%). That misses.", "1/ε of rutile, titanates and BaZrO₃ under 50 K, in r²SCAN+rVV10, PBEsol and the LDA: 6 values are off by a mean 32%, 49% and 31%, or with signs −27%, −49% and −2.7% (mark 20%). That misses.", "1/ε between undoped oxides or their axes, in r²SCAN+rVV10, PBEsol and the LDA: 20 changes are off by 23%, 24% and 26% of their mean size (mark 50%); the sign is right in 20, 20 and 20 of 20 (mark 80%). That passes. Scored again afterwards, with each polar cell's own permittivity: 20 changes are off by 24%, 26% and 26% of their mean size; the sign is right in 20, 19 and 20 of 20.", "That misses. Scored again afterwards, with each polar cell's own permittivity: 7 changes are off by 62%, 72% and 63% of their mean size; the sign is right in 8, 6 and 7 of 10.", "Anatase's soft mode under strain, with no measurement on strained rutile, in r²SCAN+rVV10, PBEsol and the LDA: 3 changes are off by 113%, 121% and 62% of their mean size (mark 50%); the sign is right in 3, 3 and 3 of 3 (mark 100%). That misses.", "SrTiO₃'s permittivity between ±1 MV/cm at room temperature, from a fit that is probably extrapolated, and which of two directions in rutile a field lowers more, in r²SCAN+rVV10, PBEsol and the LDA: 1 value is off by 39%, 54% and 17%, or with signs 39%, 54% and 17% (mark 30%); the sign is right in 1, 1 and 1 of 1 (mark 100%). That misses.", "Undoped oxides' soft modes at room temperature, in r²SCAN+rVV10, PBEsol and the LDA: 11 values are off by a mean 17%, 27% and 15%, or with signs −14%, −27% and −9% (mark 15%). That misses.", "Lattice constants from rutile to RuO₂, IrO₂ and SnO₂, in r²SCAN+rVV10, PBEsol and the LDA: 6 changes are off by 10%, 17% and 16% of their mean size (mark 20%); the sign is right in 6, 6 and 6 of 6 (mark 100%). That passes.", "Undoped oxides' lattice constants at room temperature, in r²SCAN+rVV10, PBEsol and the LDA: 12 values are off by a mean 0.2%, 0.3% and 1.2%, or with signs −0.2%, −0.3% and −1.2% (mark 0.5%). That passes.", "Undoped oxides' optical permittivity, which for the first method is PBEsol's on its structure, in r²SCAN+rVV10, PBEsol and the LDA: 7 values are off by a mean 15%, 16% and 15%, or with signs 15%, 16% and 15% (mark 10%). That misses.", "Undoped oxides' gaps, mostly optical ones, in HSE06, the dielectric-dependent hybrid, r²SCAN+rVV10, PBEsol and the LDA: 18 values are off by a mean 8%, 6%, 29%, 42% and 40%, or with signs −2.6%, 3.0%, −29%, −42% and −40% (mark 10%); 11 changes are off by 38%, 20%, 38%, 48% and 43% of their mean size (mark 50%); the sign is right in 10, 11, 10, 9 and 10 of 11 (mark 80%). That passes.", "Undoped rutile TiO₂ is much too soft here. Its permittivity in r²SCAN+rVV10 is about 270 along a and 440 along c, against a measured 90 and 167 at room temperature, and 115 and 251 at 4 K (Samara and Peercy). So it probably turns polar too readily with strain or dopants. In PBEsol even the stress-free crystal distorts, by its vibration at (½, ½, ¼), which the real one doesn't.", "A ferroelectric cell's permittivity is that of one frozen domain. So a dopant or strain that makes it more polar can lower it here, and yet raise it at room temperature, by bringing the Curie point nearer. No such permittivity has a check against measurements.", "A finer k-mesh moved a soft mode's force constant by up to 0.1 eV/Å² in rutile, anatase and SrTiO₃, which is about 3% of a permittivity of 100, and 30% of one of 1,000. Equivalent axes can differ by as much. Four cases were repeated whole on finer meshes, which moved their gaps by under 1%.", "In the first 63 repeats in Quantum ESPRESSO, with other potentials, PBEsol's 1/ε differed by a median 3%. Soft crystals differed more: KTaO₃'s permittivity was about 330 here and 2,500 there, and BaO's 109 and 75.", "A doped cell is one arrangement, and not an average over them. So the arrangement, and the cell's shape, can decide the sign of a change, and of a trend with the share.", "The learned potential slightly favours polar forms. Of the first 135 cells that were searched again from another seed, two ended lower, by 1 and 4 meV per formula unit. "], "doubts": ["Some of these results are doubtful; see the notes after them."], "static_permittivity_along_a_b_c": {"r²SCAN+rVV10": [115, 115, 126], "LDA": [121, 121, 166]}, "principal_static_permittivities": {"r²SCAN+rVV10": [126, 185], "LDA": [166, 201]}, "optical_permittivity_along_a_b_c": {"LDA": [6.24, 6.24, 7.12]}, "normal to the film": {"static_permittivity's_numerical_range": {"r²SCAN+rVV10": [43.3, 44.7], "LDA": [41.0, 42.2]}, "permittivity_between_fields_of_±1_MV_per_cm": {"LDA": 41.4}, "polarisation_gained_in_each_field_uC_per_cm2": {"r²SCAN+rVV10": [3.76, 3.85], "LDA": [3.55, 3.59]}, "energy_stored_in_each_field_J_per_cm3": {"r²SCAN+rVV10": [1.87, 1.93], "LDA": [1.76, 1.79]}}, "soft_mode_along_a_b_c_per_cm": {"r²SCAN+rVV10": [58, 58, 95], "LDA": [53, 53, 62]}, "its_share_of_the_ions'_permittivity": {"r²SCAN+rVV10": [0.4, 0.4, 0.57], "LDA": [0.49, 0.49, 0.38]}, "gap_eV": {"r²SCAN+rVV10": 2.34, "LDA": 1.93, "HSE06": 3.55, "dielectric-dependent hybrid": 3.38}, "dielectric-dependent_hybrid's_share_of_exact_exchange": 0.154, "space_group": {"r²SCAN+rVV10": "Cm, with a polar distortion", "PBEsol": "Cm, with a polar distortion", "LDA": "Cm, with a polar distortion"}, "a_b_c_A": {"r²SCAN+rVV10": [4.566, 4.566, 3.071], "LDA": [4.531, 4.531, 3.052]}, "angles_deg": {"r²SCAN+rVV10": [90.0, 90.0, 91.2], "LDA": [90.0, 90.0, 91.5]}, "volume_per_formula_unit_A3": {"r²SCAN+rVV10": 32.0, "LDA": 31.31}, "mean_polar_shift_of_Ti_along_a_b_c_A": {"r²SCAN+rVV10": [0.036, 0.036, -0.089], "LDA": [0.034, 0.034, -0.091]}, "as_a_film": {"normal_along_a_b_c": [0.71, 0.71, 0.0], "electrode's_a_c_A": {"r²SCAN+rVV10": [4.747, 3.201], "LDA": [4.724, 3.192]}, "strain_of_a_c_that_sets_the_plane_percent": {"r²SCAN+rVV10": [1.96, 4.43], "LDA": [2.08, 4.8]}, "mean_stress_in_the_plane_GPa": {"r²SCAN+rVV10": 12.6, "LDA": 13.6}, "energy_over_the_stress-free_cell_meV_per_formula_unit": {"r²SCAN+rVV10": 93.2, "LDA": 107.4}}, "what_explains_them_in_r²SCAN+rVV10": {"by_element": {"Al": {"mean_bond_A": 1.932, "shortest_bond_A": 1.889, "coordination": 5.9, "largest_shift_A": 0.08}, "Ti": {"mean_bond_A": 1.943, "shortest_bond_A": 1.762, "coordination": 5.2, "largest_shift_A": 0.4}, "O": {"largest_shift_A": 0.19}}, "framework's_bonds": {"ideal": 93, "lost": 0, "new": 0}, "cations_on_the_sites_beside_each_anion_vacancy": ["Ti Ti Ti"], "valence_edge": {"over_the_mean_potential_at_the_oxygen_cores_eV": 122.7, "elements'_shares": {"O": 0.99}}, "conduction_edge": {"over_the_mean_potential_at_the_oxygen_cores_eV": 125.04, "elements'_shares": {"Ti": 0.94, "O": 0.05}}}, "changes": {"from": "rutile TiO₂ with 2 Al for Ti and 1 O vacancy in 16 formula units, in the lowest arrangement found, as a (110) film at 0% biaxial strain", "1000 over the static permittivity normal to the film": {"r²SCAN+rVV10": 14.9, "LDA": 14.2, "methods_agree_on_the_sign": "yes"}, "1000 over the mean static permittivity": {"r²SCAN+rVV10": 5.7, "LDA": 2.3, "methods_agree_on_the_sign": "yes"}, "the permittivity between fields of ±1 MV/cm normal to the film": {"r²SCAN+rVV10": -58.0, "LDA": -46.7, "methods_agree_on_the_sign": "yes"}, "the gap, in eV": {"r²SCAN+rVV10": 0.03, "LDA": 0.0, "HSE06": 0.04, "dielectric-dependent hybrid": 0.08, "methods_agree_on_the_sign": "too close to tell"}}, "r²SCAN+rVV10_structure": {"cell_A": [[4.517, 4.517, 6.145], [4.517, 4.517, -6.139], [-4.613, 4.613, -6.142]], "fractional_positions": {"Al": "0.1258 0.3626 0.0000; 0.3671 0.1214 0.0000", "Ti": "0.0079 0.0036 0.0000; 0.1101 0.8864 0.4836; 0.9871 0.5092 0.5093; 0.3607 0.6373 0.4844; 0.2343 0.2617 0.5046; 0.6265 0.3699 0.5164; 0.4778 0.0186 0.4907; 0.8763 0.1216 0.5156; 0.2780 0.7480 0.0000; 0.6315 0.9146 0.0000; 0.4780 0.4743 0.0000; 0.9207 0.6266 0.0000; 0.7523 0.2744 0.0000; 0.7297 0.7663 0.4954", "O": "0.0966 0.0938 0.5000; 0.2226 0.2730 0.6987; 0.4756 0.0203 0.7025; 0.0253 0.4695 0.2952; 0.1186 0.5863 0.0000; 0.2763 0.2195 0.2979; 0.1511 0.1459 0.0000; 0.3408 0.3355 0.0000; 0.5913 0.1129 0.0000; 0.0259 0.9656 0.8065; 0.2936 0.7198 0.8096; 0.1534 0.6491 0.5012; 0.3441 0.8472 0.4939; 0.5328 0.4807 0.8098; 0.2194 0.7721 0.1935; 0.4030 0.3991 0.5006; 0.5966 0.5938 0.5000; 0.7752 0.2165 0.8064; 0.4840 0.5293 0.1904; 0.6522 0.1503 0.4988; 0.8502 0.3411 0.5061; 0.7230 0.2904 0.1902; 0.9688 0.0229 0.1936; 0.7302 0.7647 0.7048; 0.9784 0.5173 0.7021; 0.5239 0.9717 0.3013; 0.4047 0.9100 0.0000; 0.7731 0.7228 0.2975; 0.8362 0.8311 0.0000; 0.9144 0.3994 0.0000; 0.9024 0.8997 0.4994"}}, "notes_on_the_results": {"doubts": ["The dopants have one of several orientations to the film, the same at every strain. In the stress-free cell, PBEsol's permittivity is 160 normal to this plane, and 71.0 to 160 over the planes that are equivalent without dopants or distortions.", "In r²SCAN+rVV10, PBEsol and the LDA the cell is polar, so its permittivity may be a frozen ferroelectric's, and far from that at room temperature."]}, "run_times": ["a search with the learned potential PET-MAD, 3 runs (12 to 47 atoms): 35 to 302 s each on 16 vCPUs (AMD EPYC).", "a search with the learned potential PET-MAD (47 atoms): 489 s on 32 vCPUs (AMD EPYC).", "PBEsol relaxation in VASP, 7 runs (47 atoms): 439 to 1,021 s each on 32 vCPUs (AMD EPYC, Intel Xeon).", "PBEsol forces on displaced atoms in VASP, 26 runs (47 atoms): 895 to 2,629 s each on 32 vCPUs (AMD EPYC, Intel Xeon).", "PBEsol relaxation in VASP (12 atoms): 206 s on 16 vCPUs (Intel Xeon).", "r²SCAN+rVV10 relaxation in VASP, 4 runs (47 atoms): 1,135 to 1,880 s each on 32 vCPUs (AMD EPYC).", "PBEsol permittivity and Born charges by perturbation theory in VASP, 3 runs (47 atoms): 2,869 to 4,740 s each on 32 vCPUs (AMD EPYC).", "r²SCAN+rVV10 forces on displaced atoms in VASP, 15 runs (47 atoms): 873 to 2,085 s each on 32 vCPUs (AMD EPYC, Intel Xeon).", "r²SCAN+rVV10 relaxation in VASP (12 atoms): 706 s on 16 vCPUs (AMD EPYC).", "r²SCAN+rVV10 relaxation under constant forces in VASP, 2 runs (47 atoms): 1,984 to 2,581 s each on 32 vCPUs (AMD EPYC).", "r²SCAN+rVV10 levels on a fine mesh in VASP (47 atoms): 1,233 s on 32 vCPUs (AMD EPYC).", "PBEsol relaxation under constant forces in VASP, 2 runs (47 atoms): 418 to 649 s each on 32 vCPUs (AMD EPYC).", "PBEsol levels on a fine mesh in VASP, 3 runs (47 atoms): 510 to 829 s each on 32 vCPUs (AMD EPYC).", "LDA relaxation in VASP, 2 runs (47 atoms): 562 to 993 s each on 32 vCPUs (AMD EPYC, Intel Xeon).", "LDA forces on displaced atoms in VASP, 6 runs (47 atoms): 435 to 1,434 s each on 32 vCPUs (AMD EPYC).", "LDA relaxation in VASP (12 atoms): 656 s on 16 vCPUs (AMD EPYC).", "LDA permittivity and Born charges by perturbation theory in VASP (47 atoms): 2,312 s on 32 vCPUs (Intel Xeon).", "LDA relaxation under constant forces in VASP, 2 runs (47 atoms): 427 to 504 s each on 32 vCPUs (AMD EPYC, Intel Xeon).", "LDA levels on a fine mesh in VASP (47 atoms): 567 s on 32 vCPUs (Intel Xeon).", "HSE06 single point in VASP, 2 runs (47 atoms): 1,633 to 1,643 s each on 32 vCPUs (AMD EPYC).", "dielectric-dependent hybrid single point in VASP (47 atoms): 1,456 s on 32 vCPUs (AMD EPYC)."]}